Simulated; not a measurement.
{"formula": "RbTl2MnCl6", "space_group": "P2_1/c", "property": "relaxed structure and formation energy", "method": {"name": "r²SCAN+U+rVV10 (U = 1.7 eV on Mn)", "program": "our DFT code", "known_error": "On oxides and halides with a U in our tests, it missed measured formation enthalpies by 0.03 eV per atom and volumes by 2% on average. Its competing phases and elements may have used any of our builds. Put on one zero, their energies agreed within 0.13 meV per atom in nine of ten, but about one magnetic run in fifty ended in another state."}, "notes": ["A learned potential took the relaxation's first steps, and DFT finished it. No distortion of lower symmetry was looked for, except any that an order of spins or orbitals brings, so the crystal may be unstable against one.", "The values with spin–orbit coupling rest on a further run, with no atom moved and the spins started along c. All the others leave it out. In our tests on six compounds, our DFT code and VASP differed by 0.01 eV per atom on average in the coupling's effect on the formation energy.", "The hull is built from a list of measured and predicted phases of these elements, in the same method. Most of those were relaxed by a learned potential and then loosely by DFT, which in a few left the potential's cell as it was.", "The energies of the metals with a U, and of O₂, F₂ and Cl₂, each have a shift that is fitted to measured formation enthalpies.", "A label such as Cl1 counts that element's sites, in the structure's order.", "The formation energy is relative to bcc Rb, hcp Tl, Mn's fitted energy and Cl₂'s fitted energy.", "Our list of phases has no other structure of this formula, so none was compared.", "In our tests on five chlorides and bromides, the gap in r²SCAN with a U was up to 1.5 eV too narrow.", "r²SCAN+U+rVV10 can choose the wrong magnetic order, or give one to a crystal that really has none."], "caution": "Some of these results are doubtful; see the notes after them.", "structure": {"cell": {"a": 7.089, "b": 8.201, "c": 11.439, "beta": 120.18}, "sites": [["Rb", "2a", 0, 0, 0], ["Tl", "4e", 0.1945, 0.0691, 0.7362], ["Mn", "2d", 0.5, 0, 0.5], ["Cl", "4e", 0.1612, 0.1572, 0.4678], ["Cl", "4e", 0.2891, 0.7366, 0.9122], ["Cl", "4e", 0.4235, 0.0792, 0.2851]], "relaxed_in": "r²SCAN+U+rVV10 (U = 1.7 eV on Mn)", "before_relaxation": {"source": "a calculated one from the Alexandria database", "space_group": "P2_1/c", "cell": {"a": 7.351, "b": 8.386, "c": 12.46, "beta": 122.85}, "sites": [["Rb", "2a", 0, 0, 0], ["Tl", "4e", 0.1986, 0.0462, 0.718], ["Mn", "2d", 0.5, 0, 0.5], ["Cl", "4e", 0.1744, 0.164, 0.4781], ["Cl", "4e", 0.2776, 0.7222, 0.9158], ["Cl", "4e", 0.4001, 0.0792, 0.2971]]}}, "values": {"formation_energy_eV_per_atom": -1.418, "energy_above_hull_meV_per_atom": 88, "band_gap_eV": 0.69, "gap_is_direct": false, "least_direct_gap_eV": 0.71, "density_g_per_cm3": 4.4, "volume_Å3_per_atom": 28.74, "magnetic_order": "ferromagnetic", "kind_of_order_is_decided_in_this_method": false, "net_moment_μB_per_formula_unit": 4.0, "formation_energy_with_spin_orbit_eV_per_atom": -1.383, "band_gap_with_spin_orbit_eV": 0.69, "dimensions_of_bonding": 3, "is_polar": false, "nearest_neighbours_Å": {"Mn–Cl": 2.33, "Tl–Cl": 3.05, "Rb–Cl": 3.13}, "neighbours": {"Rb": "6 Cl (2 at 3.13, 2 at 3.20 and 2 at 3.46 Å) and 2 Tl at 3.94 Å [RbCl₆ octahedron, uneven bonds, angles 74 to 106°]", "Tl": "7 Cl at 3.05 to 3.57 Å and 1 Rb at 3.94 Å [1 more Cl at 4.16 Å]", "Mn": "6 Cl (2 at 2.33, 2 at 2.35 and 2 at 2.58 Å) [MnCl₆ octahedron, uneven bonds]", "Cl1": "1 Mn at 2.58 Å, 3 Tl (2 at 3.05 and 1 at 3.57 Å) and 1 Rb at 3.13 Å", "Cl2": "1 Mn at 2.35 Å, 2 Tl at 3.25 and 3.27 Å and 1 Rb at 3.46 Å", "Cl3": "1 Mn at 2.33 Å, 2 Tl at 3.09 and 3.22 Å and 1 Rb at 3.20 Å"}, "lowest_mixture_of_other_formulas": [{"formula": "Tl2Cl3", "space_group": "Pnma", "share_of_atoms": 0.5, "formation_energy_eV_per_atom": -1.08, "structure_is_from": "the Materials Project"}, {"formula": "RbMnCl3", "space_group": "P6_3/mmc", "share_of_atoms": 0.5, "formation_energy_eV_per_atom": -1.933, "structure_is_from": "the Materials Project"}], "energy_above_that_mixture_meV_per_atom": 88}, "notes_on_the_results": {"notes": ["Through its 7 Cl, Tl shares edges with 3 Tl and 3 Mn, and corners with 4 Tl and 1 Mn. Through its 6 Cl, Mn shares edges with 6 Tl, and corners with 2 Tl. That count leaves out Rb.", "The magnetic order is undecided, since the lowest states are too close to rank with confidence.", "The gap depends on the order: in r²SCAN+U+rVV10 and on the same k-points, another state, with opposed spins and no net moment, has a gap that is 0.07 eV wider.", "Occupations of the d shells' natural orbitals, out of 1 for each spin, with U = 1.7 eV on Mn: Mn, majority 1.00 × 3, 0.99, 0.63 and minority 0.23, 0.14, 0.06, 0.05 × 2.", "The electrons with a U may settle in several states, and this is the lowest that a search found in this cell.", "The band gap is indirect, from a point near k = (0.29, 0, −0.33) to Γ. At their nearest, the two edges' k-points lie 0.26 Å⁻¹ apart. Both edges of the gap belong to the majority spin. The least direct gap within one spin lies at a point near k = (0.15, 0, −0.25). Here k is in the reciprocal axes of the conventional cell."]}, "run_times": {"relaxation_and_ground_state": ["The learned potential PET-OMat, first guess at the structure, which DFT may not use (20 atoms): 12 s on 4 vCPUs (AMD EPYC).", "Our DFT code, r²SCAN+U+rVV10 single point, 21 runs (spin-polarised): from 6 s (20 atoms, 16 k-points) to 48 s (20 atoms, 96 k-points) on 16 vCPUs, summing to 7.4 min.", "Our DFT code, r²SCAN+U+rVV10 single point, 2 runs (20 atoms, 12 k-points, spin-polarised, light settings): 21 to 23 s each on 4 vCPUs (Intel Xeon).", "Our DFT code, r²SCAN+U+rVV10 search for the lowest filling of the orbitals, 2 runs (20 atoms, 4 k-points, spin-polarised, light settings): 36 to 58 s each on 4 vCPUs (Intel Xeon).", "Our DFT code, r²SCAN+U+rVV10 relaxation, 2 runs (20 atoms, spin-polarised): 26 s (36 k-points, 2 steps) and 46 s (16 k-points, 9 steps) on 16 vCPUs (Intel Xeon).", "Our DFT code, r²SCAN+U+rVV10 single point with band energies, 3 runs (20 atoms, spin-polarised): from 26 s (24 k-points, bands at 18 k-points) to 77 s (72 k-points, bands at 98 k-points) on 16 vCPUs (Intel Xeon), summing to 2.8 min.", "Our DFT code, r²SCAN+U+rVV10+SOC single point with band energies (20 atoms, 24 k-points, bands at 18 k-points): 24 s on 16 vCPUs (AMD EPYC).", "Together these used 3.3 vCPU-hours."]}}